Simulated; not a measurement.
{"formula": "SrMn6Ge6", "space_group": "Cmmm", "property": "relaxed structure and formation energy", "method": {"name": "r²SCAN", "program": "dft", "known_error": "On magnetic metals in our tests, it missed measured formation enthalpies by 0.08 eV per atom and volumes by 2% on average. Its competing phases and elements may have used any of our builds. Put on one zero, their energies agreed within 0.13 meV per atom in nine of ten, but about one magnetic run in fifty ended in another state."}, "notes": ["A learned potential took the relaxation's first steps, and DFT finished it. No distortion of lower symmetry was looked for, except any that an order of spins or orbitals brings, so the crystal may be unstable against one.", "The hull is built from a list of measured and predicted phases of these elements, in the same method. Most of those were relaxed by a learned potential and then loosely by DFT, which in a few left the potential's cell as it was.", "In our tests the cohesive energies of 22 transition metals missed by 0.4 eV per atom on average, and a compound carries its elements' errors in proportion.", "The states at the Fermi level are averaged over about 0.1 eV.", "A label such as Mn1 counts that element's sites, in the structure's order.", "r²SCAN can give a metal moments that are too large, or that the real one lacks, and can choose the wrong order.", "r²SCAN's large moments on Mn made several metals' volumes over 5% too large in our tests."], "caution": "Some of these results are doubtful; see the notes after them.", "structure": {"cell": {"a": 5.556, "b": 9.629, "c": 8.237}, "sites": [["Sr", "2a", 0, 0, 0], ["Mn", "4l", 0, 0.5, 0.2659], ["Mn", "8m", 0.25, 0.25, 0.2521], ["Ge", "4i", 0, 0.3387, 0], ["Ge", "4j", 0, 0.3206, 0.5], ["Ge", "4k", 0, 0, 0.3507]], "relaxed_in": "r²SCAN", "before_relaxation": {"source": "a guess, made by putting other elements into another crystal's structure, and relaxing or resizing it with learned potentials", "space_group": "P6/mmm", "cell": {"a": 5.549, "c": 8.231}, "sites": [["Sr", "1a", 0, 0, 0], ["Mn", "6i", 0.5, 0, 0.2535], ["Ge", "2c", "1/3", "2/3", 0], ["Ge", "2d", "1/3", "2/3", 0.5], ["Ge", "2e", 0, 0, 0.3504]]}}, "values": {"formation_energy_eV_per_atom": -0.168, "energy_above_hull_meV_per_atom": 128, "cohesive_energy_eV_per_atom": 3.59, "band_gap_eV": 0.0, "states_at_fermi_level_per_eV_per_atom": 0.52, "unenhanced_sommerfeld_coefficient_mJ_per_K2_per_mol_of_atoms": 1.23, "density_g_per_cm3": 6.43, "volume_Å3_per_atom": 16.95, "magnetic_order": "antiferromagnetic", "kind_of_order_is_decided_in_this_method": true, "net_moment_μB_per_formula_unit": 0.0, "dimensions_of_bonding": 3, "is_polar": false, "nearest_neighbours_Å": {"Ge–Ge": 2.46, "Mn–Ge": 2.56, "Sr–Ge": 2.89}, "neighbours": {"Sr": "8 Ge (2 at 2.89, 4 at 3.18 and 2 at 3.26 Å) and 12 Mn (8 at 3.47 and 4 at 3.54 Å)", "Mn1": "6 Ge (2 at 2.59, 2 at 2.69 and 2 at 2.86 Å) and 4 Mn at 2.78 Å", "Mn2": "6 Ge (2 at 2.56, 2 at 2.64 and 2 at 2.90 Å), 4 Mn at 2.78 Å and 2 Sr at 3.47 Å", "Ge1": "6 Mn (4 at 2.64 and 2 at 2.69 Å), 3 Ge (1 at 3.11 and 2 at 3.26 Å) and 3 Sr (2 at 3.18 and 1 at 3.26 Å)", "Ge2": "6 Mn (4 at 2.56 and 2 at 2.59 Å)", "Ge3": "1 Ge at 2.46 Å, 6 Mn (2 at 2.86 and 4 at 2.90 Å) and 1 Sr at 2.89 Å"}, "lowest_mixture_of_other_formulas": [{"formula": "Mn5Ge3", "space_group": "P6_3/mcm", "share_of_atoms": 0.492, "formation_energy_eV_per_atom": -0.193, "structure_is_from": "the Materials Project"}, {"formula": "SrMn2Ge2", "space_group": "I4/mmm", "share_of_atoms": 0.385, "formation_energy_eV_per_atom": -0.521, "structure_is_from": "the Materials Project"}, {"formula": "Ge", "share_of_atoms": 0.123}], "energy_above_that_mixture_meV_per_atom": 128}, "notes_on_the_results": {"notes": ["The crystal's relaxation began in space group P6/mmm with 13 atoms in the primitive cell, and didn't keep that symmetry.", "The formation energy is relative to fcc Sr (ferromagnetic in r²SCAN, unlike the real metal; the moments lower that metal by about 8 meV per Sr atom), antiferromagnetic δ-Mn (lower in r²SCAN than its usual form) and diamond Ge.", "No other structure of this formula was found to lie lower.", "A non-collinear magnetic order, of which none was calculated, is likely to be lower."]}, "run_times": {"relaxation_and_ground_state": ["The learned potential PET-OMat, first guess at the structure, which DFT may not use (13 atoms): 7 s on 4 vCPUs (Intel Xeon).", "r²SCAN single point, 12 runs (13 atoms): from 15 s (320 k-points, light settings) to 58 s (288 k-points, spin-polarised, light settings) on 4 vCPUs (Intel Xeon), summing to 8.3 min.", "r²SCAN single point, 33 runs (spin-polarised): from 6 s (26 atoms, 147 k-points, light settings) to 1.8 min (13 atoms, 600 k-points) on 16 vCPUs, summing to 17 min.", "r²SCAN relaxation, 14 runs (spin-polarised): from 14 s (13 atoms, 600 k-points, 6 steps) to 2.1 min (26 atoms, 96 k-points, 9 steps) on 16 vCPUs, summing to 12 min.", "r²SCAN single point with band energies (26 atoms, 300 k-points, bands at 108 k-points, spin-polarised): 3.5 min on 16 vCPUs (Intel Xeon).", "Together these used 9.3 vCPU-hours."]}}